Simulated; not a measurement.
{"material": "amorphous SiO₂/largely crystalline HfO₂ with an oxide layer of 75% Ba and 25% Lu", "family": "dipole layers between amorphous silica and largely crystalline hafnia", "design": {"dopant": "Ba", "codopant": "Lu", "share": 25}, "added_cations_1e14_per_cm2": {"Ba": 5.44, "Lu": 1.81}, "method": "Learned potentials made this structure. NEP89 quenched the two films, and PET-MAD relaxed them, and then, with every mass set to 25 u, melted the middle of the stack at 5000 K, held it at 3200 K for 4.5 ps, cooled it to 1400 K in 9 ps and then to 100 K, and relaxed it. r²SCAN at 500 eV (PAW, Γ point, dipole correction) then relaxed it for up to 12 steps, towards 0.12 eV/Å. Atoms tagged 0 stayed where the potentials put them, and those tagged 2 moved as one body. The undoped stacks' and crystalline oxides' values were calculated beforehand in the DFT code, with the same PAW files. A threshold shift is the vacuum step of a blank, which is the same stack with a layer of HfO₂, less this stack's.", "check_against_measurements": "This method missed its check: for six elements, differences between mean shifts were 0.32 V off, where 0.25 was allowed and predicting no change gives 0.44. That supports a large change's direction, and not its size. The other quantities are unchecked. No measured shift was compared for Ba. No measured shift was compared for Lu.", "limits": "There is no silicon channel, gate metal or fixed charge, and the layer was put at the interface by hand. The potentials have no explicit long-range electrostatics. PET-MAD's energies favour large dipoles more than r²SCAN's do, so it probably exaggerates differences between layers. The slab's free faces can set its gap. The melt's height is fixed by an assumed volume for each oxide, which the added thickness mostly repeats.", "note": "This is one small glass. Its step scatters from glass to glass by 0.6 to 1.2 V, depending on the layer, so only the mean of many is a prediction. A state's shares are as the DFT code divides it among the atoms, and another division would give other shares.", "zero_of_the_shifts": "The blank only adds HfO₂ to HfO₂, which should shift nothing, yet its vacuum step lies 0.26 ± 0.05 V from that of the stack with no layer, for an unknown cause. So the zero of these shifts is unsure by about that much, and those from the blank were mostly more negative than the measured ones.", "threshold_shift_of_all_cells_V": {"mean": -1.091, "standard_error": 0.083, "cells": 128, "mean_from_the_stack_with_no_layer": -0.827}, "r2SCAN": {"vacuum_step_hafnia_less_silica_eV": -1.71, "slab_gap_eV": 4.132, "highest_filled_state_shares": {"O": 0.93, "Si": 0.04, "Hf": 0.0, "Lu": 0.02, "Ba": 0.0}, "lowest_empty_state_shares": {"O": 0.39, "Si": 0.0, "Hf": 0.61, "Lu": 0.0, "Ba": 0.0}, "threshold_shift_V": 0.914, "largest_force_left_eV_per_angstrom": 0.065, "dopants": {"Ba": {"effective_coordination_number": 6.0, "oxygen_bond_angstrom": 2.752, "share_of_its_oxygens_on_Si": 0.54, "share_of_its_oxygens_on_Hf": 0.5}, "Lu": {"effective_coordination_number": 5.1, "oxygen_bond_angstrom": 2.183, "share_of_its_oxygens_on_Si": 0.91, "share_of_its_oxygens_on_Hf": 0.09}}, "Si_O_Si_bridges": 42, "oxygens_on_one_Si": 12, "O_O_bonds": 0}, "structure_from_the_learned_potentials": {"cell_angstrom": [10.5, 10.5, 30.0], "elements": "O Si O O Si O O O Si O O O Si Si O O Si O O Si Si Si O O O O O O O Si Si O O Si O Si Si O Si O O O O O O O Si O O Si O Si O Si O Si O O O Si O O O Si O O Si Si O O O O O O Hf O O Hf O Hf O Hf O O Hf O O O O O O Hf O O Hf Hf O O Hf O Hf O O O O O O Hf Hf Hf O Hf O Hf Hf O Hf O O O O Hf O O O Hf Hf O O Hf O O O Hf O O Hf O O O Hf O O O O Lu Ba O O O O Ba O O Lu O Ba O Ba Ba Ba", "tags": "11101001111001111000000001101101110011010000100011111010011010010000101122212222121121212211212111112211211111222112112211221221122212111222122111111111111111111", "positions_angstrom": [[0.335, 1.382, 10.597], [0.161, 0.111, 11.591], [5.983, 6.163, 9.377], [5.727, 4.44, 7.566], [5.525, 8.293, 11.584], [9.86, 3.636, 6.166], [4.069, 10.345, 7.904], [8.266, 5.32, 13.072], [2.107, 2.973, 13.864], [6.882, 3.757, 9.895], [0.346, 6.46, 13.653], [3.89, 1.062, 5.562], [5.192, 7.603, 6.35], [6.907, 0.031, 9.854], [0.986, 7.464, 10.287], [3.16, 5.9, 9.478], [1.533, 6.07, 9.554], [2.062, 2.992, 5.914], [9.553, 6.292, 6.324], [6.739, 4.906, 8.723], [4.602, 10.347, 6.359], [10.162, 10.208, 6.792], [0.714, 2.523, 8.102], [4.682, 3.587, 5.478], [3.867, 2.398, 7.82], [3.476, 6.757, 16.645], [2.522, 2.503, 12.338], [0.279, 1.008, 5.994], [8.954, 2.427, 9.018], [9.919, 7.894, 10.196], [3.622, 2.554, 6.201], [1.76, 10.41, 11.984], [4.174, 0.558, 12.681], [9.843, 7.377, 14.498], [6.201, 0.14, 6.527], [4.479, 6.776, 9.194], [4.231, 9.932, 13.883], [0.891, 4.889, 10.388], [4.22, 1.172, 8.846], [3.314, 1.172, 10.182], [7.399, 4.626, 5.59], [4.439, 8.884, 5.652], [8.222, 4.952, 8.037], [5.248, 6.187, 5.555], [5.765, 1.034, 9.285], [1.017, 6.368, 8.031], [5.783, 4.693, 5.973], [9.318, 7.638, 8.659], [5.268, 10.346, 15.053], [8.023, 6.771, 12.488], [4.785, 8.608, 13.006], [2.939, 1.056, 11.756], [8.92, 3.297, 11.559], [8.778, 4.847, 6.49], [6.418, 9.492, 11.0], [7.301, 9.563, 7.029], [8.658, 9.953, 6.251], [0.586, 3.582, 13.729], [2.817, 9.522, 14.543], [10.303, 7.266, 7.415], [7.722, 1.143, 10.742], [10.142, 0.188, 8.346], [4.367, 7.405, 7.72], [8.08, 2.726, 10.337], [7.586, 9.566, 8.632], [0.325, 8.695, 6.761], [10.347, 1.604, 9.113], [0.586, 2.57, 6.486], [8.488, 7.874, 13.624], [6.732, 8.081, 6.627], [9.899, 9.39, 10.828], [4.48, 7.86, 10.434], [8.703, 9.459, 22.508], [5.204, 6.736, 22.707], [1.704, 8.21, 24.093], [7.171, 1.566, 16.971], [3.445, 1.814, 24.517], [10.45, 0.374, 22.987], [5.197, 4.206, 22.51], [10.45, 5.622, 22.994], [8.341, 5.326, 18.674], [5.206, 8.209, 24.097], [3.421, 5.444, 20.848], [0.134, 3.129, 20.423], [6.951, 0.372, 22.994], [1.734, 10.39, 18.824], [6.949, 1.812, 24.522], [9.153, 3.689, 16.421], [10.454, 9.505, 24.46], [1.701, 6.735, 22.705], [7.292, 8.202, 20.206], [8.822, 4.22, 20.334], [1.7, 1.486, 22.701], [5.365, 2.452, 19.265], [8.698, 2.958, 24.098], [1.587, 9.128, 20.349], [3.495, 10.207, 20.858], [5.503, 10.186, 18.553], [7.883, 5.298, 16.61], [4.916, 7.595, 19.496], [1.698, 2.958, 24.094], [6.957, 9.505, 24.47], [0.09, 0.317, 20.857], [8.656, 0.013, 18.585], [3.453, 7.066, 24.517], [8.32, 2.616, 19.266], [2.874, 2.923, 20.21], [4.814, 3.919, 20.399], [9.316, 1.922, 17.351], [3.494, 6.331, 18.528], [10.45, 1.811, 24.518], [3.451, 5.623, 22.992], [8.702, 6.736, 22.706], [1.335, 1.641, 19.702], [1.558, 4.606, 20.398], [8.7, 1.489, 22.704], [8.853, 9.523, 20.332], [10.346, 5.555, 20.884], [3.456, 9.508, 24.468], [10.455, 7.063, 24.521], [10.297, 8.275, 20.203], [6.835, 1.208, 18.919], [5.209, 9.456, 22.512], [5.201, 1.485, 22.708], [6.879, 5.1, 20.83], [8.704, 8.209, 24.094], [6.95, 5.621, 22.995], [9.648, 0.859, 15.75], [1.956, 5.038, 18.508], [3.45, 0.372, 22.991], [6.941, 4.254, 24.471], [1.707, 9.457, 22.507], [0.68, 2.229, 17.97], [5.198, 2.96, 24.096], [6.92, 0.221, 20.831], [2.37, 7.795, 19.194], [5.291, 9.36, 20.357], [8.692, 4.208, 22.513], [6.955, 7.062, 24.522], [1.698, 4.207, 22.511], [6.698, 6.556, 19.229], [10.443, 4.254, 24.467], [3.446, 4.257, 24.468], [6.394, 4.502, 15.615], [5.152, 5.089, 18.799], [0.789, 0.026, 14.587], [7.68, 9.417, 16.15], [2.124, 1.731, 14.907], [6.477, 7.053, 12.067], [10.428, 8.684, 15.209], [3.121, 4.096, 14.478], [8.459, 2.558, 13.947], [6.85, 6.978, 17.285], [9.966, 0.473, 12.977], [10.313, 4.871, 12.174], [9.223, 6.468, 15.737], [4.672, 6.113, 14.473], [9.025, 6.913, 11.174], [4.83, 2.526, 16.209], [1.01, 5.005, 16.076], [3.349, 9.39, 17.077]]}, "structure_after_r2SCAN": {"cell_angstrom": [10.5, 10.5, 30.0], "elements": "O Si O O Si O O O Si O O O Si Si O O Si O O Si Si Si O O O O O O O Si Si O O Si O Si Si O Si O O O O O O O Si O O Si O Si O Si O Si O O O Si O O O Si O O Si Si O O O O O O Hf O O Hf O Hf O Hf O O Hf O O O O O O Hf O O Hf Hf O O Hf O Hf O O O O O O Hf Hf Hf O Hf O Hf Hf O Hf O O O O Hf O O O Hf Hf O O Hf O O O Hf O O Hf O O O Hf O O O O Lu Ba O O O O Ba O O Lu O Ba O Ba Ba Ba", "tags": "11101001111001111000000001101101110011010000100011111010011010010000101122212222121121212211212111112211211111222112112211221221122212111222122111111111111111111", "positions_angstrom": [[0.316, 1.365, 10.597], [0.13, 0.067, 11.552], [5.985, 6.163, 9.374], [5.727, 4.44, 7.566], [5.553, 8.258, 11.569], [9.86, 3.636, 6.166], [4.069, 10.345, 7.904], [8.25, 5.269, 13.065], [2.086, 2.879, 13.799], [6.865, 3.741, 9.877], [0.337, 6.387, 13.612], [3.89, 1.062, 5.562], [5.192, 7.603, 6.35], [6.908, 0.013, 9.858], [0.98, 7.424, 10.298], [3.167, 5.894, 9.482], [1.536, 6.048, 9.546], [2.062, 2.992, 5.914], [9.553, 6.292, 6.324], [6.739, 4.906, 8.723], [4.602, 10.347, 6.359], [10.162, 10.208, 6.792], [0.714, 2.523, 8.102], [4.682, 3.587, 5.478], [3.867, 2.398, 7.82], [3.332, 6.614, 16.532], [2.517, 2.426, 12.278], [0.279, 1.008, 5.994], [8.94, 2.406, 8.99], [9.916, 7.852, 10.192], [3.622, 2.554, 6.201], [1.723, 10.343, 11.945], [4.157, 0.46, 12.612], [9.845, 7.298, 14.473], [6.201, 0.14, 6.527], [4.479, 6.776, 9.194], [4.196, 9.844, 13.826], [0.901, 4.843, 10.348], [4.22, 1.172, 8.846], [3.272, 1.122, 10.142], [7.399, 4.626, 5.59], [4.439, 8.884, 5.652], [8.222, 4.952, 8.037], [5.248, 6.187, 5.555], [5.753, 1.019, 9.312], [1.017, 6.368, 8.031], [5.783, 4.693, 5.973], [9.318, 7.638, 8.659], [5.199, 10.288, 15.007], [8.028, 6.716, 12.467], [4.808, 8.532, 12.993], [2.913, 0.973, 11.71], [8.911, 3.279, 11.514], [8.778, 4.847, 6.49], [6.45, 9.467, 11.01], [7.301, 9.563, 7.029], [8.658, 9.953, 6.251], [0.57, 3.479, 13.66], [2.774, 9.416, 14.441], [10.303, 7.266, 7.415], [7.714, 1.135, 10.738], [10.142, 0.188, 8.346], [4.367, 7.405, 7.72], [8.065, 2.709, 10.304], [7.586, 9.566, 8.632], [0.325, 8.695, 6.761], [10.347, 1.604, 9.113], [0.586, 2.57, 6.486], [8.507, 7.826, 13.59], [6.732, 8.081, 6.627], [9.872, 9.353, 10.793], [4.492, 7.868, 10.42], [8.53, 9.26, 22.369], [5.03, 6.537, 22.568], [1.531, 8.011, 23.954], [7.074, 1.42, 16.849], [3.272, 1.616, 24.378], [10.277, 0.175, 22.848], [5.023, 4.008, 22.371], [10.277, 5.424, 22.855], [8.182, 5.145, 18.53], [5.032, 8.011, 23.958], [3.26, 5.27, 20.714], [-0.02, 2.953, 20.291], [6.778, 0.173, 22.855], [1.569, 10.22, 18.696], [6.776, 1.613, 24.383], [9.074, 3.549, 16.298], [10.28, 9.306, 24.321], [1.528, 6.537, 22.566], [7.127, 8.022, 20.034], [8.663, 4.053, 20.199], [1.527, 1.287, 22.562], [5.254, 2.3, 19.145], [8.524, 2.76, 23.959], [1.405, 8.956, 20.206], [3.327, 10.054, 20.725], [5.345, 10.042, 18.426], [7.824, 5.166, 16.458], [4.764, 7.434, 19.346], [1.524, 2.759, 23.955], [6.783, 9.307, 24.331], [-0.086, 0.134, 20.731], [8.512, -0.159, 18.451], [3.28, 6.867, 24.378], [8.191, 2.438, 19.151], [2.734, 2.758, 20.063], [4.678, 3.765, 20.256], [9.211, 1.792, 17.24], [3.334, 6.176, 18.406], [10.277, 1.612, 24.379], [3.278, 5.424, 22.853], [8.529, 6.538, 22.567], [1.201, 1.467, 19.606], [1.399, 4.43, 20.261], [8.527, 1.29, 22.566], [8.684, 9.338, 20.188], [10.182, 5.375, 20.743], [3.282, 9.309, 24.329], [10.281, 6.865, 24.382], [10.122, 8.104, 20.003], [6.706, 1.046, 18.779], [5.035, 9.258, 22.373], [5.028, 1.286, 22.569], [6.703, 4.923, 20.684], [8.531, 8.011, 23.956], [6.777, 5.422, 22.856], [9.568, 0.729, 15.655], [1.802, 4.888, 18.385], [3.277, 0.173, 22.852], [6.768, 4.055, 24.332], [1.534, 9.258, 22.368], [0.571, 2.074, 17.878], [5.024, 2.761, 23.957], [6.758, 0.045, 20.696], [2.224, 7.639, 19.079], [5.132, 9.197, 20.208], [8.519, 4.01, 22.374], [6.782, 6.863, 24.383], [1.525, 4.008, 22.372], [6.531, 6.378, 19.049], [10.27, 4.055, 24.328], [3.273, 4.058, 24.329], [6.361, 4.33, 15.465], [4.983, 4.922, 18.642], [0.746, -0.062, 14.514], [7.625, 9.288, 16.049], [2.112, 1.625, 14.827], [6.492, 7.006, 12.03], [10.459, 8.584, 15.193], [3.1, 3.992, 14.42], [8.34, 2.434, 13.865], [6.707, 6.809, 17.113], [9.914, 0.401, 12.93], [10.306, 4.811, 12.135], [9.189, 6.386, 15.685], [4.661, 6.013, 14.412], [9.026, 6.857, 11.153], [4.721, 2.382, 16.077], [0.953, 4.871, 15.966], [3.215, 9.239, 16.976]]}, "run_times": ["melt and quench of 2 cells with the learned potential PET-MAD, 64 runs (161 atoms): 1,954 to 5,116 s each on 4 vCPUs (AMD EPYC, Intel Xeon).", "r²SCAN relaxation, 128 runs (161 atoms): 110 to 1,022 s each on 16 vCPUs (AMD EPYC, Intel Xeon).", "HSE06 single point, 4 runs (161 atoms): 421 to 685 s each on 16 vCPUs (AMD EPYC, Intel Xeon)."]}